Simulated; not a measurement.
{"material": "amorphous SiO₂/largely crystalline HfO₂ with an oxide layer of 50% Ce and 50% Sc", "family": "dipole layers between amorphous silica and largely crystalline hafnia", "design": {"dopant": "Sc", "codopant": "Ce", "share": 50}, "added_cations_1e14_per_cm2": {"Ce": 3.63, "Sc": 3.63}, "method": "Learned potentials made this structure. NEP89 quenched the two films, and PET-MAD relaxed them, and then, with every mass set to 25 u, melted the middle of the stack at 5000 K, held it at 3200 K for 4.5 ps, cooled it to 1400 K in 9 ps and then to 100 K, and relaxed it. r²SCAN at 500 eV (PAW, Γ point, dipole correction) then relaxed it for up to 12 steps, towards 0.12 eV/Å. Atoms tagged 0 stayed where the potentials put them, and those tagged 2 moved as one body. The undoped stacks' and crystalline oxides' values were calculated beforehand in the DFT code, with the same PAW files. A threshold shift is the vacuum step of a blank, which is the same stack with a layer of HfO₂, less this stack's.", "check_against_measurements": "This method missed its check: for six elements, differences between mean shifts were 0.32 V off, where 0.25 was allowed and predicting no change gives 0.44. That supports a large change's direction, and not its size. The other quantities are unchecked. No measured shift was compared for Ce. Measured with Sc alone, in other stacks: −0.05 V for a whole film of its oxide, with fixed charge taken out (Adachi et al., ECS Transactions 11(4), 157, 2007).", "limits": "There is no silicon channel, gate metal or fixed charge, and the layer was put at the interface by hand. The potentials have no explicit long-range electrostatics. PET-MAD's energies favour large dipoles more than r²SCAN's do, so it probably exaggerates differences between layers. The slab's free faces can set its gap. The melt's height is fixed by an assumed volume for each oxide, which the added thickness mostly repeats.", "note": "This is one small glass. Its step scatters from glass to glass by 0.6 to 1.2 V, depending on the layer, so only the mean of many is a prediction. A state's shares are as the DFT code divides it among the atoms, and another division would give other shares.", "zero_of_the_shifts": "The blank only adds HfO₂ to HfO₂, which should shift nothing, yet its vacuum step lies 0.26 ± 0.05 V from that of the stack with no layer, for an unknown cause. So the zero of these shifts is unsure by about that much, and those from the blank were mostly more negative than the measured ones.", "threshold_shift_of_all_cells_V": {"mean": -0.417, "standard_error": 0.062, "cells": 126, "mean_from_the_stack_with_no_layer": -0.152}, "r2SCAN": {"vacuum_step_hafnia_less_silica_eV": -1.876, "slab_gap_eV": 1.76, "highest_filled_state_shares": {"O": 0.92, "Si": 0.01, "Hf": 0.02, "Sc": 0.02, "Ce": 0.04}, "lowest_empty_state_shares": {"O": 0.04, "Si": 0.0, "Hf": 0.0, "Sc": 0.0, "Ce": 0.96}, "threshold_shift_V": 0.018, "largest_force_left_eV_per_angstrom": 0.081, "dopants": {"Ce": {"effective_coordination_number": 5.37, "oxygen_bond_angstrom": 2.243, "share_of_its_oxygens_on_Si": 0.33, "share_of_its_oxygens_on_Hf": 0.57}, "Sc": {"effective_coordination_number": 4.9, "oxygen_bond_angstrom": 2.075, "share_of_its_oxygens_on_Si": 0.5, "share_of_its_oxygens_on_Hf": 0.39}}, "Si_O_Si_bridges": 42, "oxygens_on_one_Si": 12, "O_O_bonds": 0}, "structure_from_the_learned_potentials": {"cell_angstrom": [10.5, 10.5, 29.0], "elements": "O O Si O Si O O O O O Si Si O O O O O O O Si O O Si O O O O O Si O O O O Si O Si O Si O O Si O O O Si O O O Si O Si Si Si Si Si O O O O O O O O O Si Si Si Si O Si O Si Hf O O O Hf Hf O O O O O O Hf Hf O O O O O O O O O O O O O O O Hf Hf O O Hf Hf O O Hf Hf O O O Hf O O Hf Hf Hf O Hf O O O O O Hf O O Hf Hf O Hf O O O O Hf Hf O O Hf Hf O O O O Sc O O Ce O Sc Ce O Ce O O O Sc Sc O O Ce O", "tags": "0001001101111000001110110011010100000101011001001011111111001111100000001122122121212221211112212222221121111222212211221121211222112111121211121111111111111111111111", "positions_angstrom": [[3.497, 2.172, 6.272], [4.709, 10.22, 8.599], [0.591, 2.062, 8.634], [7.615, 2.559, 9.711], [2.102, 1.363, 6.282], [1.678, 7.81, 5.174], [0.782, 1.832, 10.234], [4.746, 1.122, 13.346], [9.574, 1.588, 8.29], [8.636, 0.402, 10.551], [5.757, 4.871, 9.921], [7.749, 3.356, 11.167], [4.609, 3.935, 10.638], [1.025, 2.388, 5.616], [9.637, 4.157, 6.365], [4.038, 8.484, 5.826], [7.383, 0.137, 8.241], [5.687, 0.768, 6.432], [10.471, 6.206, 10.194], [0.181, 6.373, 11.796], [7.099, 4.803, 10.845], [10.448, 8.305, 8.907], [4.596, 1.033, 9.586], [6.747, 2.668, 12.274], [1.365, 6.654, 7.554], [8.922, 6.267, 7.985], [8.158, 7.514, 10.139], [2.398, 7.709, 9.796], [2.509, 8.99, 5.932], [8.727, 8.855, 12.269], [2.26, 10.498, 5.407], [3.186, 1.205, 10.26], [4.19, 7.248, 8.203], [8.236, 1.189, 9.109], [9.948, 6.637, 5.639], [6.011, 10.142, 7.573], [7.526, 5.428, 5.945], [4.029, 7.515, 9.787], [5.747, 3.474, 6.347], [4.521, 8.509, 10.985], [4.978, 2.168, 6.886], [6.558, 7.297, 12.296], [9.223, 3.43, 11.751], [4.911, 2.234, 8.529], [9.001, 5.64, 6.494], [4.993, 6.277, 10.192], [5.216, 6.1, 6.307], [1.629, 1.094, 7.83], [9.913, 0.954, 14.718], [0.963, 3.523, 7.994], [4.974, 7.708, 12.365], [9.446, 7.065, 9.271], [5.953, 1.261, 12.307], [1.995, 1.475, 11.3], [8.068, 7.452, 11.78], [1.26, 5.172, 12.133], [9.786, 10.423, 18.201], [1.991, 0.224, 12.347], [6.573, 4.87, 8.4], [2.074, 9.091, 7.485], [7.135, 0.205, 12.842], [5.671, 0.846, 10.767], [9.717, 0.657, 13.076], [4.853, 8.78, 13.593], [8.63, 10.443, 12.101], [6.244, 4.941, 6.792], [4.938, 7.596, 6.834], [1.471, 7.997, 8.48], [6.199, 8.6, 7.107], [1.042, 6.544, 5.956], [1.518, 5.007, 5.672], [0.704, 3.779, 6.391], [9.961, 9.051, 19.683], [6.289, 2.31, 18.392], [6.397, 6.549, 22.011], [9.897, 4.026, 21.821], [6.516, 3.837, 19.683], [8.147, 5.434, 22.303], [8.142, 9.313, 23.757], [8.103, 10.467, 20.167], [6.397, 4.025, 21.819], [3.613, 2.394, 18.743], [2.896, 6.548, 22.012], [1.185, 7.937, 19.896], [4.646, 5.435, 22.303], [1.145, 0.186, 22.289], [8.15, 6.874, 23.823], [6.585, 10.356, 18.023], [9.896, 1.306, 22.003], [6.787, 8.28, 15.312], [0.042, 5.034, 14.424], [10.04, 2.59, 14.766], [4.696, 4.914, 20.145], [4.644, 9.314, 23.761], [4.646, 6.873, 23.826], [1.054, 5.205, 20.064], [6.394, 9.277, 21.807], [4.644, 4.06, 23.772], [9.896, 6.551, 22.001], [4.644, 1.618, 23.818], [9.897, 9.28, 21.805], [6.397, 8.024, 23.393], [4.685, 6.417, 18.52], [4.7, 10.436, 20.012], [2.896, 9.275, 21.807], [8.128, 6.548, 18.541], [9.863, 3.796, 19.595], [2.955, 7.627, 18.158], [9.894, 7.59, 18.155], [1.145, 5.434, 22.302], [9.897, 8.022, 23.388], [1.147, 4.06, 23.774], [1.146, 1.618, 23.82], [2.973, 5.093, 18.302], [2.896, 8.023, 23.394], [2.895, 1.301, 22.001], [2.092, 2.783, 12.265], [4.75, 0.932, 17.784], [9.896, 2.767, 23.401], [6.396, 2.767, 23.399], [1.57, 3.029, 16.752], [4.859, 8.051, 15.588], [8.145, 4.06, 23.775], [0.858, 0.393, 15.282], [2.894, 4.024, 21.818], [2.932, 10.379, 18.001], [8.217, 2.652, 19.993], [4.644, 0.185, 22.287], [1.141, 6.873, 23.823], [6.396, 1.301, 22.005], [8.118, 1.186, 18.528], [2.755, 3.778, 19.773], [8.146, 1.618, 23.821], [2.922, 9.104, 19.642], [1.179, 10.417, 20.097], [6.495, 5.165, 18.222], [9.743, 5.095, 17.998], [1.145, 9.313, 23.76], [1.194, 6.501, 18.384], [8.146, 0.188, 22.288], [3.97, 6.463, 12.708], [4.666, 7.868, 19.984], [6.363, 9.088, 19.662], [2.896, 2.767, 23.397], [9.108, 6.326, 12.318], [3.05, 4.528, 14.255], [9.618, 2.516, 17.853], [8.183, 5.209, 20.138], [3.34, 4.515, 12.158], [4.881, 10.046, 16.02], [0.862, 7.562, 12.664], [3.498, 4.006, 16.25], [4.572, 6.227, 16.427], [6.81, 10.124, 14.962], [1.732, 6.52, 14.347], [1.045, 2.665, 19.704], [2.986, 10.447, 14.207], [6.383, 7.65, 18.128], [8.549, 0.469, 15.479], [4.34, 2.104, 16.177], [0.173, 3.559, 13.024], [10.469, 4.096, 16.219], [1.369, 5.826, 16.427], [2.796, 8.386, 15.027], [1.116, 1.183, 17.954], [8.142, 7.942, 19.969]]}, "structure_after_r2SCAN": {"cell_angstrom": [10.5, 10.5, 29.0], "elements": "O O Si O Si O O O O O Si Si O O O O O O O Si O O Si O O O O O Si O O O O Si O Si O Si O O Si O O O Si O O O Si O Si Si Si Si Si O O O O O O O O O Si Si Si Si O Si O Si Hf O O O Hf Hf O O O O O O Hf Hf O O O O O O O O O O O O O O O Hf Hf O O Hf Hf O O Hf Hf O O O Hf O O Hf Hf Hf O Hf O O O O O Hf O O Hf Hf O Hf O O O O Hf Hf O O Hf Hf O O O O Sc O O Ce O Sc Ce O Ce O O O Sc Sc O O Ce O", "tags": "0001001101111000001110110011010100000101011001001011111111001111100000001122122121212221211112212222221121111222212211221121211222112111121211121111111111111111111111", "positions_angstrom": [[3.497, 2.172, 6.272], [4.709, 10.22, 8.599], [0.591, 2.062, 8.634], [7.619, 2.578, 9.681], [2.102, 1.363, 6.282], [1.678, 7.81, 5.174], [0.784, 1.825, 10.221], [4.699, 1.269, 13.17], [9.574, 1.588, 8.29], [8.636, 0.433, 10.583], [5.761, 4.716, 9.882], [7.801, 3.394, 11.122], [4.838, 3.6, 10.642], [1.025, 2.388, 5.616], [9.637, 4.157, 6.365], [4.038, 8.484, 5.826], [7.383, 0.137, 8.241], [5.687, 0.768, 6.432], [10.483, 6.171, 10.109], [0.294, 6.425, 11.674], [7.097, 4.834, 10.814], [10.448, 8.305, 8.907], [4.654, 1.025, 9.589], [6.872, 2.683, 12.268], [1.365, 6.654, 7.554], [8.922, 6.267, 7.985], [8.185, 7.517, 10.138], [2.376, 7.693, 9.811], [2.509, 8.99, 5.932], [8.709, 8.857, 12.275], [2.26, 10.498, 5.407], [3.217, 1.145, 10.21], [4.19, 7.248, 8.203], [8.236, 1.189, 9.109], [9.948, 6.637, 5.639], [6.011, 10.142, 7.573], [7.526, 5.428, 5.945], [3.962, 7.346, 9.761], [5.747, 3.474, 6.347], [4.758, 8.334, 10.754], [4.978, 2.168, 6.886], [6.638, 7.16, 12.252], [9.295, 3.493, 11.636], [4.911, 2.234, 8.529], [9.001, 5.64, 6.494], [4.564, 5.868, 10.146], [5.216, 6.1, 6.307], [1.629, 1.094, 7.83], [10.27, 1.023, 14.632], [0.963, 3.523, 7.994], [5.114, 7.71, 12.225], [9.451, 7.069, 9.247], [6.031, 1.305, 12.284], [2.035, 1.474, 11.218], [8.149, 7.427, 11.773], [1.434, 5.251, 11.91], [10.605, 10.441, 17.822], [1.959, 0.231, 12.253], [6.573, 4.87, 8.4], [2.074, 9.091, 7.485], [7.188, 0.279, 12.932], [5.749, 0.806, 10.76], [9.757, 0.558, 13.13], [4.974, 8.862, 13.343], [8.633, 10.445, 12.125], [6.244, 4.941, 6.792], [4.938, 7.596, 6.834], [1.471, 7.997, 8.48], [6.199, 8.6, 7.107], [1.042, 6.544, 5.956], [1.518, 5.007, 5.672], [0.704, 3.779, 6.391], [10.775, 9.051, 19.242], [7.039, 2.242, 18.112], [7.215, 6.559, 21.561], [10.715, 4.036, 21.372], [7.349, 3.827, 19.263], [8.965, 5.444, 21.854], [8.96, 9.323, 23.307], [8.841, 10.469, 19.662], [7.215, 4.035, 21.37], [4.285, 2.367, 18.362], [3.714, 6.558, 21.563], [2.039, 7.945, 19.414], [5.464, 5.445, 21.853], [1.963, 0.196, 21.839], [8.968, 6.884, 23.374], [7.324, 10.32, 17.453], [10.714, 1.316, 21.553], [7.084, 8.342, 14.993], [0.403, 5.1, 14.242], [10.514, 2.619, 14.506], [5.511, 4.91, 19.691], [5.462, 9.324, 23.311], [5.464, 6.883, 23.377], [1.886, 5.248, 19.635], [7.212, 9.287, 21.358], [5.462, 4.07, 23.323], [10.714, 6.562, 21.552], [5.462, 1.628, 23.368], [10.715, 9.29, 21.356], [7.215, 8.034, 22.944], [5.543, 6.384, 18.072], [5.517, 10.435, 19.549], [3.714, 9.285, 21.357], [8.965, 6.546, 18.12], [10.657, 3.804, 19.204], [3.842, 7.69, 17.604], [10.72, 7.615, 17.696], [1.963, 5.444, 21.852], [10.715, 8.032, 22.939], [1.965, 4.07, 23.324], [1.964, 1.628, 23.37], [3.782, 5.127, 17.864], [3.714, 8.033, 22.944], [3.713, 1.311, 21.552], [2.198, 2.824, 12.094], [5.474, 0.987, 17.451], [10.714, 2.778, 22.952], [7.214, 2.777, 22.95], [2.387, 2.94, 16.262], [5.149, 8.114, 15.326], [8.963, 4.07, 23.326], [1.208, 0.395, 15.1], [3.712, 4.035, 21.368], [3.636, 10.408, 17.617], [9.043, 2.648, 19.506], [5.462, 0.195, 21.838], [1.959, 6.883, 23.374], [7.214, 1.311, 21.556], [8.914, 1.18, 17.955], [3.55, 3.84, 19.349], [8.964, 1.628, 23.372], [3.747, 9.1, 19.195], [1.986, 10.419, 19.692], [7.331, 5.133, 17.778], [10.573, 5.127, 17.631], [1.963, 9.323, 23.31], [2.026, 6.509, 17.937], [8.964, 0.198, 21.838], [4.039, 6.553, 12.602], [5.471, 7.853, 19.528], [7.189, 9.088, 19.207], [3.714, 2.777, 22.948], [9.249, 6.346, 12.285], [3.448, 4.472, 13.888], [10.459, 2.56, 17.43], [8.995, 5.217, 19.717], [3.497, 4.504, 11.855], [5.324, 10.096, 15.772], [0.989, 7.634, 12.487], [4.258, 4.021, 15.756], [5.304, 6.195, 15.983], [7.298, 10.175, 15.178], [2.083, 6.548, 14.026], [1.838, 2.712, 19.341], [3.149, 10.42, 13.977], [7.23, 7.625, 17.734], [9.044, 0.744, 15.689], [5.381, 2.261, 15.894], [0.353, 3.658, 12.782], [11.198, 4.04, 15.924], [2.125, 5.729, 16.045], [3.06, 8.417, 14.878], [1.917, 1.23, 17.65], [8.98, 7.939, 19.543]]}, "run_times": ["melt and quench of 2 cells with the learned potential PET-MAD, 64 runs (166 atoms): 2,159 to 4,455 s each on 4 vCPUs (AMD EPYC, Intel Xeon).", "r²SCAN relaxation, 127 runs (166 atoms): 387 to 5,953 s each on 16 vCPUs (AMD EPYC, Intel Xeon).", "HSE06 single point, 4 runs (166 atoms): 468 to 1,099 s each on 16 vCPUs (AMD EPYC, Intel Xeon)."]}